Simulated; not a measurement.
{"formula": "La5Rh2Au5", "space_group": "C2/m", "property": "orbital make-up of the electronic states", "method": {"name": "r²SCAN, with Löwdin's projections of the states", "program": "our DFT code", "known_error": "In our tests on 61 crystals, our DFT code and VASP agreed within 0.05 eV on a centre and 1 point on a share nine times in ten, but another choice of orbitals often changes a share by 10 to 60% of itself, and typically moves a centre by 0.1 eV, or by 0.3 for an early metal's d and 0.7 for a metal's p."}, "notes": ["Our DFT code projects the states on free atoms' orbitals, made orthogonal by Löwdin's method, and our own script averages over energy, so counts and shares are approximate.", "A shell's centre is the mean energy of the middle 80% of its filled states, over all its element's atoms, and its marks are the means around their 10% and 90% points. Its count includes its share of the bonds, so a formally empty shell has one too.", "Energies are from the Fermi level, and states are counted down to −12 eV, or −17 for La 5d. A shell may have gaps between its marks, so its centre is a mean and needn't be a level. Weight in a distant band can pull a mark far out, and the centre too.", "Densities of states are of both spins, and are converged to about 5%, except beside narrow peaks and in dips. Those at the Fermi level are averaged over about 0.1 eV, so beside a steep edge they take in its tail.", "The rest of the states lies in shells that aren't named, such as most elements' outer s, or in no orbital, as between the atoms. Most metals' empty p shells aren't projected on, so their neighbours' counts and shares take in part of that weight.", "The d shell of La is wide enough to take in part of the neighbours' states, so its weight in the filled states and at the Fermi level can be too high.", "The f shell of La is empty in the free atom, so its count is mixed in from other states, and its weight in the filled states and at the Fermi level depends much on the projection.", "These states are calculated without spin–orbit coupling, which would split Au 5d."], "values": {"filled_shells": {"La 5d": {"electrons_per_atom": 2.1, "centre_eV": -2.53, "lower_mark_eV": -5.3, "upper_mark_eV": -0.3}, "La 4f": {"electrons_per_atom": 0.2, "centre_eV": -2.26, "lower_mark_eV": -5.1, "upper_mark_eV": -0.3}, "Rh 4d": {"electrons_per_atom": 8.4, "centre_eV": -2.11, "lower_mark_eV": -4.1, "upper_mark_eV": -1.4}, "Au 5d": {"electrons_per_atom": 9.6, "centre_eV": -4.89, "lower_mark_eV": -5.5, "upper_mark_eV": -3.8}}, "states_at_the_fermi_level_per_eV_per_atom": 0.58, "mean_states_per_eV_per_atom_in_ranges_from_the_fermi_level": {"−1.5 to 0 eV": 0.5, "−0.3 to 0 eV": 0.54, "0 to 0.3 eV": 0.64, "0 to 1.5 eV": 0.84}, "shares_at_the_fermi_level_percent": {"La 5d": 56, "Rh 4d": 8, "La 4f": 6, "Au 5d": 4, "the rest": 27}, "states_at_the_fermi_level_per_eV_per_atom_of_its_element": {"La 5d": 0.77, "La 4f": 0.079, "Rh 4d": 0.27, "Au 5d": 0.055}}, "structure": {"cell": {"a": 17.196, "b": 4.063, "c": 11.953, "beta": 133.25}, "sites": [["La", "2a", 0, 0, 0], ["La", "4i", 0.1083, 0, 0.4058], ["La", "4i", 0.1901, 0, 0.8079], ["Rh", "4i", 0.3817, 0, 0.7524], ["Au", "2d", 0, 0.5, 0.5], ["Au", "4i", 0.2553, 0, 0.32], ["Au", "4i", 0.4152, 0, 0.1319]], "relaxed_in": "r²SCAN", "starting_structure": "a calculated one from the Alexandria database"}, "ground_state": {"method": "r²SCAN", "program": "our DFT code", "energy_above_hull_meV_per_atom": 23, "magnetic_order": "none"}, "notes_on_the_results": {"notes": ["Within 1.5 eV of the Fermi level the density of states, per eV and atom and averaged over about 0.1 eV, is highest (1.14) at the upper end of that range. Within 1.5 eV of the Fermi level it is lowest (0.33) at −1.00 eV."]}, "run_times": {"this_property": ["Our DFT code, r²SCAN single point with density of states (12 atoms, 9×9×9 k-mesh, 17×17×17 k-mesh for the density of states): 4.9 min on 16 vCPUs (AMD EPYC)."]}}